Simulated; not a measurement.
{"formula": "TlCuHg2F8", "space_group": "P-1", "property": "relaxed structure and formation energy", "method": {"name": "r²SCAN+U (U = 3 eV on Cu)", "program": "our DFT code", "known_error": "On oxides, oxysalts and halides of mono- and divalent Cu in our tests, each left out of the fit of its elements' energies, it missed measured formation enthalpies by 0.02 eV per atom on average. Its competing phases and elements may have used any of our builds. Put on one zero, their energies agreed within 0.13 meV per atom in nine of ten, but about one magnetic run in fifty ended in another state."}, "notes": ["A learned potential took the relaxation's first steps, and DFT finished it. No distortion of lower symmetry was looked for, except any that an order of spins or orbitals brings, so the crystal may be unstable against one.", "The values with spin–orbit coupling rest on a further run, with no atom moved and the spins started along c. All the others leave it out. In our tests on six compounds, our DFT code and VASP differed by 0.01 eV per atom on average in the coupling's effect on the formation energy.", "The hull is built from a list of measured and predicted phases of these elements, in the same method. Most of those were relaxed by a learned potential and then loosely by DFT, which in a few left the potential's cell as it was.", "The energies of the metals with a U, and of O₂, F₂ and Cl₂, each have a shift that is fitted to measured formation enthalpies.", "A label such as F1 counts that element's sites, in the structure's order.", "The formation energy is relative to hcp Tl, Cu's fitted energy, solid Hg and F₂'s fitted energy.", "Our list of phases has no other structure of this formula, so none was compared.", "r²SCAN+U can choose the wrong magnetic order, or give one to a crystal that really has none."], "caution": "Some of these results are doubtful; see the notes after them.", "values": {"formation_energy_eV_per_atom": -1.732, "energy_above_hull_meV_per_atom": 62, "band_gap_eV": 0.0, "states_at_fermi_level_per_eV_per_atom": 0.05, "unenhanced_sommerfeld_coefficient_mJ_per_K2_per_mol_of_atoms": 0.12, "density_g_per_cm3": 8.06, "volume_Å3_per_atom": 14.1, "magnetic_order": "antiferromagnetic", "kind_of_order_is_decided_in_this_method": false, "net_moment_μB_per_formula_unit": 0.0, "formation_energy_with_spin_orbit_eV_per_atom": -1.707, "band_gap_with_spin_orbit_eV": 0.0, "states_at_fermi_level_with_spin_orbit_per_eV_per_atom": 0.05, "dimensions_of_bonding": 3, "is_polar": false, "nearest_neighbours_Å": {"Cu–F": 1.9, "Hg–F": 2.26, "Tl–F": 2.31}, "neighbours": {"Tl": "8 F at 2.31 to 2.57 Å [TlF₈ cube]", "Cu": "6 F (2 at 1.90, 2 at 1.94 and 2 at 2.76 Å) [CuF₄ square, angles 85 to 95°; 2 more F at 2.87 Å]", "Hg": "8 F at 2.26 to 2.64 Å [distorted HgF₈ cube]", "F1": "2 Hg at 2.26 and 2.30 Å and 1 Tl at 2.41 Å", "F2": "1 Cu at 1.90 Å, 2 Hg at 2.46 and 2.62 Å and 1 Tl at 2.57 Å", "F3": "2 Cu at 1.94 and 2.76 Å and 2 Hg at 2.38 and 2.47 Å", "F4": "2 Tl at 2.31 and 2.47 Å and 2 Hg at 2.36 and 2.64 Å"}, "shortest_distances_of_other_pairs_Å": {"Cu–Hg": 3.54, "Tl–Hg": 3.81, "Hg–Hg": 3.82, "Tl–Tl": 3.91, "Cu–Cu": 3.91, "Tl–Cu": 3.99}, "lowest_mixture_of_other_formulas": [{"formula": "HgF2", "space_group": "Fm-3m", "share_of_atoms": 0.333, "formation_energy_eV_per_atom": -1.628, "structure_is_from": "the Materials Project"}, {"formula": "CuHgF4", "space_group": "I4/mcm", "share_of_atoms": 0.333, "formation_energy_eV_per_atom": -1.755, "structure_is_by_analogy": true}, {"formula": "Tl2F5", "space_group": "P6_3mc", "share_of_atoms": 0.194, "formation_energy_eV_per_atom": -2.04, "structure_is_by_analogy": true}, {"formula": "TlCuF3", "space_group": "I4/mcm", "share_of_atoms": 0.139, "formation_energy_eV_per_atom": -1.937, "structure_is_from": "our own calculations"}], "energy_above_that_mixture_meV_per_atom": 62}, "structure": {"cell": {"a": 3.913, "b": 5.464, "c": 7.974, "alpha": 84.76, "beta": 89.04, "gamma": 85.13}, "sites": [["Tl", "1a", 0, 0, 0], ["Cu", "1b", 0, 0, 0.5], ["Hg", "2i", 0.4907, 0.4719, 0.2631], ["F", "2i", 0.0389, 0.3129, 0.7678], ["F", "2i", 0.0526, 0.1742, 0.2857], ["F", "2i", 0.4012, 0.7717, 0.4773], ["F", "2i", 0.5037, 0.7541, 0.9757]], "relaxed_in": "r²SCAN+U (U = 3 eV on Cu)", "before_relaxation": {"source": "a calculated one from the Alexandria database", "space_group": "P-1", "cell": {"a": 4.04, "b": 5.566, "c": 8.01, "alpha": 85.02, "beta": 89.1, "gamma": 86.27}, "sites": [["Tl", "1a", 0, 0, 0], ["Cu", "1b", 0, 0, 0.5], ["Hg", "2i", 0.4769, 0.4714, 0.2626], ["F", "2i", 0.044, 0.3255, 0.7846], ["F", "2i", 0.0599, 0.1584, 0.2779], ["F", "2i", 0.3817, 0.7626, 0.4804], ["F", "2i", 0.4824, 0.7616, 0.9747]]}}, "notes_on_the_results": {"notes": ["The states at the Fermi level are averaged over about 0.1 eV. Its bands overlap so little that this average may be what gives it most of them, so they and the Sommerfeld coefficient are only rough.", "Through its 8 F, Tl shares edges with 2 Tl and 8 Hg, and corners with 2 Cu. Through its 6 F, Cu shares edges with 2 Cu and 4 Hg, and corners with 2 Tl and 4 Hg. Through its 8 F, Hg shares edges with 4 Tl, 2 Cu and 4 Hg, and corners with 2 Cu.", "The magnetic order is undecided, since the lowest states are too close to rank with confidence.", "Occupations of the d shells' natural orbitals, out of 1 for each spin, with U = 3 eV on Cu: Cu, majority 1.00 × 2, 0.99 × 3 and minority 1.00 × 2, 0.99, 0.98, 0.23.", "The electrons with a U may settle in several states, and this is the lowest that a search found in this cell.", "It has no gap, as the valence and conduction bands overlap, by at least 0.05 eV.", "With spin–orbit coupling it has no gap, as the valence and conduction bands overlap by at least 0.10 eV. Without it there is none, as they overlap by at least 0.05 eV. The two overlaps come from different k-points, so a change in them needn't all be the coupling's.", "The crystal comes out as a metal with its U, which suits insulators: a U favours moments, and an order of charges or orbitals that would open a gap can be missed."]}, "run_times": {"relaxation_and_ground_state": ["The learned potential PET-MAD, first guess at the structure, which DFT may not use (12 atoms): 10 s on 4 vCPUs (Intel Xeon).", "Our DFT code, r²SCAN+U single point, 3 runs (12 atoms): from 18 s (120 k-points, light settings) to 41 s (60 k-points, spin-polarised) on 4 vCPUs (Intel Xeon), summing to 96 s.", "Our DFT code, r²SCAN+U single point, 16 runs (spin-polarised, light settings): from 5 s (12 atoms, 120 k-points) to 32 s (24 atoms, 60 k-points) on 16 vCPUs, summing to 4.6 min.", "Our DFT code, r²SCAN+U search for the lowest filling of the orbitals, 2 runs (spin-polarised, light settings): 28 s (12 atoms, 18 k-points) and 33 s (24 atoms, 8 k-points) on 4 vCPUs (Intel Xeon).", "Our DFT code, r²SCAN+U relaxation, 5 runs (spin-polarised): from 25 s (12 atoms, 560 k-points, 2 steps) to 3.0 min (24 atoms, 300 k-points, 3 steps) on 16 vCPUs, summing to 6.2 min.", "Our DFT code, r²SCAN+U single point with band energies, 3 runs (24 atoms, 300 k-points, spin-polarised): from 1.7 min (bands at 354 k-points) to 2.9 min (bands at 38 k-points) on 16 vCPUs (Intel Xeon), summing to 6.6 min.", "Our DFT code, r²SCAN+U single point with density of states (24 atoms, 60 k-points, 480-point k-mesh for the density of states, spin-polarised): 61 s on 16 vCPUs (Intel Xeon).", "Our DFT code, r²SCAN+U+SOC single point with density of states (24 atoms, 60 k-points, 480-point k-mesh for the density of states): 5.0 min on 16 vCPUs (Intel Xeon).", "Our DFT code, r²SCAN+U+SOC single point with band energies (24 atoms, 60 k-points, bands at 12 k-points): 4.0 min on 16 vCPUs (Intel Xeon).", "Together these used 7.5 vCPU-hours."]}}